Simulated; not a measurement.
{"property": "XPS core-level shifts at a defect", "host": "4H-SiC", "formula": "SiC", "space_group": "P6_3mc", "defect": "F on a site of C next to P on a site of C", "symbol": "F_C–P_C(+2)", "charge": 2, "series": ["Core-level shifts of F in 4H-SiC", "Core-level shifts of P in 4H-SiC", "Core-level shifts of the host's atoms around a guest on a site of C next to P on a site of C in 4H-SiC"], "method": "Every value is calculated by DFT, and not measured, in the plane-wave PAW program VASP 6.6.1. The cell has 160 sites, on a lattice from r²SCAN in our DFT code, with one mean-value k-point, a cutoff of 410 eV and the PAW files C, F, P_GW and Si_GW. The start is the lowest state of this charge in an earlier search of many sites, shapes and spins, in r²SCAN and HSE06. Its relaxation is in the meta-GGA r²SCAN, as a closed shell. That state's bonds, charges and core levels are used to choose at most three atoms, within 5.5 Å of the defect. On that structure, r²SCAN, the screened hybrid HSE06 and the GGA PBEsol give each one's binding energy as the difference of two total energies (ΔSCF), without and with a whole core hole. Its electron leaves the cell, the valence electrons relax, and the atoms and the other core electrons are held. The hole has no spin, and there is no spin–orbit coupling. Such an energy holds a constant of the PAW file, so only its shift is given, from a reference in the same supercell. Our own code aligns each cell with the perfect one by its far atoms' core levels, and takes out the potential of a charged defect's images, as Kumagai and Oba's point charges (Phys. Rev. B 89, 195205) in the crystal's calculated static permittivity. Bader charges are from critic2, with the smooth valence density summed in the whole density's basins, so they can differ from all-electron ones. The warm-ups start from neutral atoms' density, which in a charged cell draws a harmless warning from VASP's mixer (BRMIX).", "definitions": "A positive shift is to a higher binding energy. It's that between two peaks of one sample, with one Fermi level, in the limit of few defects. A defect that moves the Fermi level also moves all the peaks together, which isn't counted. A charged defect's own potential is counted, with no screening by free carriers or by a nearby defect of the other sign. The initial-state part is from the Kohn–Sham core level in the ground state, and the screening part is the rest, which is negative where the electrons screen the hole better than at the reference. The final state is the one that an SCF with a closed shell reached, and there are no satellites, widths or intensities. Few atoms lie beside a dilute defect, so a shift doesn't show that its peak could be seen. A small v is a vacancy.", "lab_check": "This method missed its lab check, whose mark was a mean miss of 25%. On 36 shifts of a host's atom with one or two known bonds changed, r²SCAN's mean miss was 0.63 eV, or 56% of the measured shifts' mean size (59% in HSE06 and 52% in PBEsol). Of the 34 that were measured at 0.3 eV or more, it gave 33 the right sign and 1 almost no shift, but it gave the smaller shift of Si–H in silicon the wrong sign. All are lines of O, C, Si, Ge or As, so no metal's line was checked, and none was measured at a lone defect in a bulk crystal. They are of the same bond at a surface, at an interface or in a film, where its strain, screening and charge differ. Our shift was too large in 13 of the 14 where our defect was charged (mostly O–H), and too small in 15 of the 22 where it was neutral. On 6 shifts between two forms of a guest, mostly in heavily doped or implanted samples, r²SCAN's mean miss was 2.55 eV (89%), with every sign right. Most of that miss is from two shifts in SiO₂ between forms of opposite charge, which it made about 2.5 times too large.", "known_error": "In our tests in r²SCAN, a cell about twice as large moved 35 shifts at 16 charged defects by a mean 0.02 eV (1.5% of their mean size) and at most 0.08, and 12 shifts at 6 neutral ones by a mean 0.04 eV (6%) and at most 0.15, at a deep defect in silicon. A cutoff of 600 eV with harder PAW files for the light elements moved 20 shifts by a mean 0.01 eV (0.7%). Like atoms' core levels in the perfect cells differ by up to 0.04 eV, and mostly by under 0.01, so a shift of under 0.1 eV means little. Searching 61 defects again, with three times the random moves, found a lower state at 7 of their 183 stable charges (4%).", "notes": ["In our tests on a few gas molecules, the frozen core of this PAW file for P made P 2p shifts about 8% larger than all-electron ΔSCF's in PySCF.", "In our tests on a few gas molecules, the frozen core of this PAW file for Si made Si 2p shifts about 10% larger than all-electron ΔSCF's in PySCF with bonds to F or Cl, and about 20% with bonds to O."], "lines": [{"line": "F 1s", "atom": "F1", "which": "the defect's own F", "neighbours_in_r²SCAN": "2 Si at 1.80 to 1.82 Å", "Bader_charge_in_r²SCAN_e": -0.98, "against": "the line of F_C(+1) in the same crystal", "shift_eV": {"r²SCAN": 0.42, "HSE06": 0.42, "PBEsol": 0.39}, "agreement_between_methods": "The three methods agree on the sign. They span 0.03 eV, or 7% of their mean size.", "parts_in_r²SCAN_eV": {"initial_state": 0.43, "screening": -0.01}, "alignment_and_images_included_in_r²SCAN_eV": 0.38, "reference_sites_in_r²SCAN": [{"neighbours": "2 Si at 1.79 to 1.80 Å", "Bader_charge_e": -0.99}]}, {"line": "P 2p", "atom": "P2", "which": "the defect's own P", "neighbours_in_r²SCAN": "4 Si at 2.16 to 2.22 Å", "Bader_charge_in_r²SCAN_e": -1.95, "against": "the line of P_Si(+1) in the same crystal", "shift_eV": {"r²SCAN": -2.56, "HSE06": -2.61, "PBEsol": -2.38}, "agreement_between_methods": "The three methods agree on the sign. They span 0.23 eV, or 9% of their mean size.", "parts_in_r²SCAN_eV": {"initial_state": -2.37, "screening": -0.19}, "alignment_and_images_included_in_r²SCAN_eV": 0.38, "reference_sites_in_r²SCAN": [{"neighbours": "4 C at 1.82 Å", "Bader_charge_e": 2.33}]}, {"line": "Si 2p", "atom": "Si8", "which": "the Si whose bonds the defect changes most, or one of several such, which is on or near a site of its own, 2.2 Å from the nearest part of the defect", "neighbours_in_r²SCAN": "2 C at 1.85 to 1.86 Å, 1 P at 2.22 Å and 1 Si at 2.58 Å", "Bader_charge_in_r²SCAN_e": 1.86, "against": "the line of Si on the same kind of site in the perfect crystal", "shift_eV": {"r²SCAN": 0.34, "HSE06": 0.4, "PBEsol": 0.41}, "shift_from_the_mean_line_of_all_its_sites_eV": {"r²SCAN": 0.36, "HSE06": 0.42, "PBEsol": 0.43}, "agreement_between_methods": "The three methods agree on the sign. They span 0.07 eV, or 18% of their mean size.", "parts_in_r²SCAN_eV": {"initial_state": 0.75, "screening": -0.41}, "alignment_and_images_included_in_r²SCAN_eV": 0.71, "reference_sites_in_r²SCAN": [{"share": 0.5, "neighbours": "4 C at 1.88 to 1.89 Å", "Bader_charge_e": 2.74, "shift_from_the_mean_eV": -0.02}, {"is_this_atom's": true, "share": 0.5, "neighbours": "4 C at 1.89 to 1.90 Å", "Bader_charge_e": 2.73, "shift_from_the_mean_eV": 0.02}]}], "structure_in_r²SCAN": {"shape": "One F lies 0.85 Å from a 4-fold site of C, with 2 Si at 1.80 to 1.82 Å. One P lies on a 4-fold site of C, with 4 Si at 2.16 to 2.22 Å. Those two atoms are 2.98 Å apart. Of the host's other atoms, these have drawn together: Si–Si from 3.08 to 2.58 Å. The site of C that holds F is of kind 2 of 2, which has 4 Si at 1.89 Å in the perfect crystal. The site of C that holds P is of kind 2 of 2, which has 4 Si at 1.89 Å in the perfect crystal.", "largest_force_eV_per_Å": 0.02, "nearest_and_most_shifted_atoms": {"columns": "atom, x, y and z (Å from the defect's middle), Bader charge (e), and initial-state shift (eV; C 1s, F 1s, P 2p and Si 2p) from its own site in the perfect crystal, or for one of the defect's own atoms from its reference", "rows": ["F1 0.399 1.413 -0.256 -0.98 +0.43", "P2 -0.399 -1.412 0.257 -1.95 -2.37", "Si3 -0.791 2.115 0.898 +2.79 +1.84", "Si4 0.925 1.133 -1.973 +2.81 +1.82", "Si5 -2.262 -0.572 0.960 +2.67 +0.81", "Si6 -0.533 -1.567 -1.900 +2.69 +0.83", "Si7 -0.508 -3.502 0.950 +2.65 +0.75", "Si8 1.439 -0.458 1.070 +1.86 +0.75", "Si9 2.646 1.824 0.996 +2.16 +0.80", "C10 0.977 2.909 -2.330 -2.74 +0.69", "C11 -0.584 3.796 0.235 -2.74 +0.73", "C12 -0.598 0.222 -2.385 -2.75 +0.84", "C13 -2.184 1.139 0.231 -2.74 +0.87", "Si14 -2.132 1.101 -1.681 +2.75 +0.86", "Si15 -0.570 3.779 -1.669 +2.75 +0.72", "C16 2.649 -1.598 0.254 -2.72 +0.73", "C17 2.487 3.617 0.258 -2.66 +1.03", "C18 2.504 0.222 -2.230 -2.71 +1.17", "C19 -0.523 1.958 2.732 -2.70 +1.22"]}, "references": {"F_C(+1)": "One F lies 0.86 Å from a 4-fold site of C, with 2 Si at 1.79 to 1.80 Å. The site of C that holds F is of kind 2 of 2, which has 4 Si at 1.89 Å in the perfect crystal.", "P_Si(+1)": "One P lies on a 4-fold site of Si, with 4 C at 1.82 Å. The site of Si that holds P is of kind 1 of 2, which has 4 C at 1.88 to 1.89 Å in the perfect crystal."}, "primitive_cell_Å": ["3.0779 0.0000 0.0000", "-1.5390 2.6655 0.0000", "0.0000 0.0000 10.0772"], "supercell_matrix": [[0, 4, 0], [2, -1, -1], [-5, -2, 0]], "nearest_image_Å": 12.3}, "run_times": ["r²SCAN relaxation in VASP, with core levels and a triplet's single point, 3 runs (160 atoms): 224 to 634 s each on 16 vCPUs (AMD EPYC, Intel Xeon).", "r²SCAN relaxation of the perfect cell in VASP, with core levels and Bader charges (160 atoms): 369 s on 16 vCPUs (AMD EPYC).", "r²SCAN single point in VASP, and its Bader charges in critic2, 4 runs (160 atoms): 179 to 306 s each on 16 vCPUs (AMD EPYC, Intel Xeon).", "r²SCAN single points without a core hole and with each, in VASP, from a semilocal warm-up, 5 runs (160 atoms): 296 to 876 s each on 16 vCPUs (AMD EPYC).", "HSE06 single point without a core hole, in VASP, from a semilocal warm-up, 4 runs (160 atoms): 336 to 651 s each on 16 vCPUs (AMD EPYC, Intel Xeon).", "HSE06 single point with a core hole, in VASP, from a semilocal warm-up, 9 runs (160 atoms): 397 to 755 s each on 16 vCPUs (AMD EPYC).", "PBEsol single points without a core hole and with each, in VASP, from a semilocal warm-up, 5 runs (160 atoms): 174 to 249 s each on 16 vCPUs (AMD EPYC).", "PBEsol single point without a core hole, in VASP, from a semilocal warm-up (160 atoms): 72 s on 16 vCPUs (AMD EPYC)."]}